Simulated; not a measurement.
{"property": "energy of a planar fault in a random alloy", "host": "ZnO", "host_structure": "wurtzite", "alloy": "none", "fault": "I2 stacking fault on (0 0 0 1)", "series": ["The I2 stacking fault on (0 0 0 1) in wurtzite Zn(1−x)Mg(x)O", "The I2 stacking fault on (0 0 0 1) in wurtzite Zn(1−x)Cd(x)O"], "definition": "The energy is the excess over the same cell before it slips, for each unit of area. This is a pure end of the alloys' series, in their cell and settings, which are less converged than those of a pure crystal's own record.", "method": "r²SCAN, with plane waves and PAW, in a leaning periodic cell of 144 atoms with no vacuum, and one fault in its 16 Å. Its volume and c/a and atoms were relaxed. After each slip the atoms and the cell's height relaxed again. The plane waves faded out smoothly about a cutoff of 540 eV, with Gaussian smearing of 0.02 eV, and energies are taken to zero width. It was relaxed on 2×2×1 k-points, and its energy is on 3×3×2. The DFT code's search for lower electronic states ran on each final structure, and included magnetic ones. HSE06 and PBEsol repeated it as single points on r²SCAN's structures, at 510 and 510 eV. The structures were scaled by 0.999 for PBEsol, which brings the pure host to that functional's own volume. HSE06 took the coarser mesh, and its energies add r²SCAN's change from that to the finer one. There is no spin–orbit coupling, and no vibration or temperature.", "known_errors": "The changes from the pure host missed their check against six measured alloys, of Cu, Ag, Ni and Ge. All fell, as measured, but five fell too far, and the median error was 91% (19 mJ/m²). In Cu that can take the energy below zero, where the measured ones stay positive. The one semiconductor was GeSi, whose measured change is within its own error. Real alloys needn't be random. Denser k-meshes moved three metallic alloys' energies by about 2 mJ/m² or less, which is up to a third of a small one. Six pure metals in this short cell were within 3 mJ/m² of their own records, which is 16% for Ag. Dilute cells from different seeds can be alike, and then understate the error.", "fault_energy_mJ_per_m2": {"r2SCAN": 67.8, "HSE06": 81.2, "PBEsol": 53.1}, "agreement": "The methods agree on the sign. They span 28.1, or 42% of their mean size.", "at_the_fault_r2SCAN": {"on_the_coarser_mesh_mJ_per_m2": 68.2, "expansion_along_the_normal_ang": 0.025, "bonds_across_a_plane": {"O–Zn": {"count": 36.0, "mean_ang": 1.973}}}, "before_the_slip_r2SCAN": {"a_ang": 3.236, "c_ang": 5.212, "a_over_the_host's": 1.0, "bonds_in_the_cell": {"O–Zn": {"count": 288.0, "mean_ang": 1.973}}, "mean_bader_charges_e": {"Zn": 1.29, "O": -1.29}, "cell_ang": [[9.707, -5.604, 0.0], [0.0, 11.208, 0.0], [0.0, 0.0, 15.635]], "atoms_ang": ["Zn 1.618 0.934 0.314", "Zn 3.236 3.736 0.314", "Zn 4.853 0.934 0.314", "Zn 6.471 3.736 0.314", "Zn 8.089 0.934 0.314", "Zn 0.000 9.340 0.314", "Zn 1.618 6.538 0.314", "Zn 3.236 -1.868 0.314", "Zn 4.853 6.538 0.314", "Zn 6.471 -1.868 0.314", "Zn 8.089 -4.670 0.314", "Zn 0.000 3.736 0.314", "O 1.618 0.934 2.292", "O 3.236 3.736 2.292", "O 4.853 0.934 2.292", "O 6.471 3.736 2.292", "O 8.089 0.934 2.292", "O 0.000 9.340 2.292", "O 1.618 6.538 2.292", "O 3.236 -1.868 2.292", "O 4.853 6.538 2.292", "O 6.471 -1.868 2.292", "O 8.089 -4.670 2.292", "O 0.000 3.736 2.292", "Zn 3.236 1.868 2.919", "Zn 4.853 4.670 2.919", "Zn 6.471 1.868 2.919", "Zn 8.089 4.670 2.919", "Zn 0.000 7.472 2.919", "Zn 1.618 -0.934 2.919", "Zn 3.236 7.472 2.919", "Zn 4.853 -0.934 2.919", "Zn 6.471 -3.736 2.919", "Zn 8.089 -0.934 2.919", "Zn 0.000 1.868 2.919", "Zn 1.618 4.670 2.919", "O 3.236 1.868 4.898", "O 4.853 4.670 4.898", "O 6.471 1.868 4.898", "O 8.089 4.670 4.898", "O 0.000 7.472 4.898", "O 1.618 -0.934 4.898", "O 3.236 7.472 4.898", "O 4.853 -0.934 4.898", "O 6.471 -3.736 4.898", "O 8.089 -0.934 4.898", "O 0.000 1.868 4.898", "O 1.618 4.670 4.898", "Zn 1.618 0.934 5.525", "Zn 3.236 3.736 5.525", "Zn 4.853 0.934 5.525", "Zn 6.471 3.736 5.525", "Zn 8.089 0.934 5.525", "Zn 0.000 9.340 5.525", "Zn 1.618 6.538 5.525", "Zn 3.236 -1.868 5.525", "Zn 4.853 6.538 5.525", "Zn 6.471 -1.868 5.525", "Zn 8.089 -4.670 5.525", "Zn 0.000 3.736 5.525", "O 1.618 0.934 7.504", "O 3.236 3.736 7.504", "O 4.853 0.934 7.504", "O 6.471 3.736 7.504", "O 8.089 0.934 7.504", "O 0.000 9.340 7.504", "O 1.618 6.538 7.504", "O 3.236 -1.868 7.504", "O 4.853 6.538 7.504", "O 6.471 -1.868 7.504", "O 8.089 -4.670 7.504", "O 0.000 3.736 7.504", "Zn 3.236 1.868 8.131", "Zn 4.853 4.670 8.131", "Zn 6.471 1.868 8.131", "Zn 8.089 4.670 8.131", "Zn 0.000 7.472 8.131", "Zn 1.618 -0.934 8.131", "Zn 3.236 7.472 8.131", "Zn 4.853 -0.934 8.131", "Zn 6.471 -3.736 8.131", "Zn 8.089 -0.934 8.131", "Zn 0.000 1.868 8.131", "Zn 1.618 4.670 8.131", "O 3.236 1.868 10.110", "O 4.853 4.670 10.110", "O 6.471 1.868 10.110", "O 8.089 4.670 10.110", "O 0.000 7.472 10.110", "O 1.618 -0.934 10.110", "O 3.236 7.472 10.110", "O 4.853 -0.934 10.110", "O 6.471 -3.736 10.110", "O 8.089 -0.934 10.110", "O 0.000 1.868 10.110", "O 1.618 4.670 10.110", "Zn 1.618 0.934 10.737", "Zn 3.236 3.736 10.737", "Zn 4.853 0.934 10.737", "Zn 6.471 3.736 10.737", "Zn 8.089 0.934 10.737", "Zn 0.000 9.340 10.737", "Zn 1.618 6.538 10.737", "Zn 3.236 -1.868 10.737", "Zn 4.853 6.538 10.737", "Zn 6.471 -1.868 10.737", "Zn 8.089 -4.670 10.737", "Zn 0.000 3.736 10.737", "O 1.618 0.934 12.715", "O 3.236 3.736 12.715", "O 4.853 0.934 12.715", "O 6.471 3.736 12.715", "O 8.089 0.934 12.715", "O 0.000 9.340 12.715", "O 1.618 6.538 12.715", "O 3.236 -1.868 12.715", "O 4.853 6.538 12.715", "O 6.471 -1.868 12.715", "O 8.089 -4.670 12.715", "O 0.000 3.736 12.715", "Zn 3.236 1.868 13.343", "Zn 4.853 4.670 13.343", "Zn 6.471 1.868 13.343", "Zn 8.089 4.670 13.343", "Zn 0.000 7.472 13.343", "Zn 1.618 -0.934 13.343", "Zn 3.236 7.472 13.343", "Zn 4.853 -0.934 13.343", "Zn 6.471 -3.736 13.343", "Zn 8.089 -0.934 13.343", "Zn 0.000 1.868 13.343", "Zn 1.618 4.670 13.343", "O 3.236 1.868 15.321", "O 4.853 4.670 15.321", "O 6.471 1.868 15.321", "O 8.089 4.670 15.321", "O 0.000 7.472 15.321", "O 1.618 -0.934 15.321", "O 3.236 7.472 15.321", "O 4.853 -0.934 15.321", "O 6.471 -3.736 15.321", "O 8.089 -0.934 15.321", "O 0.000 1.868 15.321", "O 1.618 4.670 15.321"]}, "run_times": ["r²SCAN relaxation of the perfect crystal, in the DFT code (4 atoms): 13 s on 8 vCPUs (AMD EPYC).", "r²SCAN relaxation and single point of the perfect alloy, in the DFT code (144 atoms): 125 s on 16 vCPUs (AMD EPYC).", "r²SCAN relaxation and single point of the alloy, slipped on one plane, in the DFT code (144 atoms): 213 s on 16 vCPUs (AMD EPYC).", "HSE06 single points on r²SCAN's structures, in the DFT code (144 atoms): 28 s on one H100.", "PBEsol search for the perfect crystal's volume, in the DFT code (4 atoms): 4 s on 8 vCPUs (AMD EPYC).", "PBEsol single points on r²SCAN's structures, in the DFT code, 2 runs (144 atoms): 58 to 88 s each on 16 vCPUs (AMD EPYC 9755, Intel Xeon)."]}